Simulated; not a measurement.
{"formula": "C8H2N10O9", "space_group": "Fdd2", "property": "refractive index and optical absorption", "method": {"name": "r²SCAN+rVV10 by independent particles, moved to HSE06's gap, without excitons, local fields, phonons or spin–orbit coupling", "program": "dft", "known_error": "In our tests on three crystals of molecules or rare-gas atoms the refractive index was 6 to 9% too high, partly because their relaxed cells are denser than the measured ones."}, "notes": ["Local fields, which are strong in a molecule or a molecular ion, would lower the index most along its bonds, and can halve the birefringence, though they hardly changed a carbonate's.", "The onsets rest on HSE06's gap, which is too narrow in such crystals, and leave out excitons, which lower a real edge and so take back much of that error, or reverse it. In our two tests, that gap lay 0.3 and 0.4 eV above the measured edge of absorption.", "Coordinates of k are in the reciprocal axes of the conventional cell.", "The remaining notes are on the crystal's structure and ground state.", "In a crystal of molecules, the gap in r²SCAN+rVV10 was typically 35 to 45% narrower than by G₀W₀ in our tests."], "values": {"refractive_index_at_long_wavelengths": 1.82, "electronic_permittivity": 3.33, "refractive_index_at_589_nm": 1.89, "refractive_index_at_589_nm_by_polarisation": {"along a": 2.1, "along b": 1.63, "along c": 1.89}, "birefringence_at_long_wavelengths": 0.403, "birefringence_at_589_nm": 0.468, "abbe_number": 17, "onset_of_direct_absorption_at_1_per_μm_eV": 3.87, "onset_above_band_gap_eV": 0.03, "onset_of_direct_absorption_at_10_per_μm_eV": 4.06, "direct_absorption_at_589_nm_per_μm": 0, "efficiency_of_an_ideal_solar_cell_0.5_μm_thick_by_direct_absorption_percent": 0.1}, "structure": {"cell": {"a": 17.323, "b": 30.244, "c": 5.036}, "sites": [["C", "16b", 0.0519, 0.0179, 0], ["C", "16b", 0.0501, 0.326, 0.63], ["C", "16b", 0.1188, 0.0397, 0.1114], ["C", "16b", 0.1231, 0.0678, 0.3363], ["H", "16b", 0.0211, 0.3463, 0.774], ["O", "8a", 0, 0, 0.168], ["O", "16b", 0.0027, 0.4128, 0.8724], ["O", "16b", 0.0776, 0.1099, 0.6755], ["O", "16b", 0.0897, 0.2122, 0.6844], ["O", "16b", 0.1053, 0.1794, 0.0672], ["N", "16b", 0.0146, 0.3039, 0.4328], ["N", "16b", 0.0341, 0.0117, 0.7526], ["N", "16b", 0.0617, 0.0893, 0.4724], ["N", "16b", 0.0694, 0.196, 0.8891], ["N", "16b", 0.0609, 0.2816, 0.2674]], "relaxed_in": "r²SCAN+rVV10", "starting_structure": "a measured one from the Crystallography Open Database"}, "ground_state": {"method": "r²SCAN+rVV10", "program": "dft", "energy_above_hull_meV_per_atom": 763, "magnetic_order": "none"}, "notes_on_the_results": {"notes": ["Every transition is moved up by 0.95 eV, which makes the least direct gap 3.87 eV, as in HSE06. The band gap in HSE06 is 3.84 eV, and without phonons nothing is absorbed between the two.", "The transition across r²SCAN+rVV10's least direct gap, at the zone-boundary point k = (0.5, 0.5, 0.5), is weak: its Kane energy 2|p|²/m is 0.10 eV, as a mean over polarisations (0.09 along a, 0.05 along b and 0.16 along c). That is summed over the 2 transitions within about 0.03 eV of the lowest. The first transition at that point whose mean Kane energy is 1 eV or more lies 0.41 eV higher.", "The polarisations' onsets lie close together: their spread, from where one reaches 1 per μm to where all do, is 0.01 eV.", "Up to 11 eV, the mean ε₂, smoothed by 0.1 eV, has 6 peaks, of which the lowest in energy and the most prominent are 3.6 at 4.4 eV, 4.1 at 5.2 eV, 2.1 at 7.2 eV and 1.9 at 9.7 eV."]}, "run_times": {"this_property": ["HSE06 single point (58 atoms, 24 k-points): 40 s on 32 vCPUs (AMD EPYC).", "r²SCAN+rVV10 single point with independent-particle optics (58 atoms, 36 k-points, 18-point k-mesh for the optics, 290 bands, k·p interpolation between the k-points): 1.8 min on 16 vCPUs (Intel Xeon).", "r²SCAN+rVV10 single point with independent-particle optics (58 atoms, 36 k-points, 1 k-point for the optics, 85 empty bands): 91 s on 16 vCPUs (Intel Xeon).", "Together these used 75 vCPU-minutes."]}}